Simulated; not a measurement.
{"formula": "BaCuV2O7", "space_group": "Pnma", "property": "infrared spectrum", "method": {"name": "r²SCAN, from the harmonic vibrations at Γ and the Born charges, with those charges from Berry phases, and with the electronic permittivity in HSE06", "program": "dft", "known_error": "In our tests of r²SCAN on 200 measured infrared and Raman lines of 41 crystals, half of the frequencies were within 1.6% and nine in ten within 7%, soft ones worst, but no intensity was compared with a measurement; none of those tests was on a magnet."}, "notes": ["In our tests HSE06's electronic permittivity was 5% below the measured one in MnO, and 7 to 25% below PBEsol+U's in four oxides.", "By symmetry, the optical modes are 20Ag + 13B1g + 20B2g + 13B3g, seen in Raman spectra alone; 19B1u + 12B2u + 19B3u, seen in infrared spectra alone; and 13Au, seen in neither.", "Only a few kinds of bond are examined in naming a mode's motion, so it may also stretch others.", "The lines are at their harmonic, transverse frequencies. Stability away from Γ wasn't calculated. Intensities are areas, averaged over directions and for a mole of the formula as it's written. A relative one has the largest as 100, and is null where symmetry forbids the line. Brackets give the direction of the field that is absorbed. Only the main shares of the kinetic energy are given.", "The remaining notes are on the crystal's structure and ground state.", "r²SCAN can choose the wrong magnetic order, or give one to a crystal that really has none."], "caution": "The crystal's structure or ground state is in some doubt; see the notes after the results.", "values": {"infrared_active_lines": 50, "strongest_line_cm-1": 746, "its_intensity_km_per_mol": 2943, "total_intensity_km_per_mol": 8453, "highest_polar_longitudinal_frequency_cm-1": 1059, "lines": [{"frequency_cm-1": 37, "symmetry": "Ag", "relative_intensity": null, "raman_active": true, "kinetic_energy": "Ba 43%, V 21%, O 21%"}, {"frequency_cm-1": 40, "symmetry": "B3g", "relative_intensity": null, "raman_active": true, "kinetic_energy": "Ba 44%, V 21%, O 20%"}, {"frequency_cm-1": 43, "symmetry": "Au", "relative_intensity": null, "raman_active": false, "kinetic_energy": "O 35%, V 31%, Ba 19%", "motion": "shifts V₂O₇ groups"}, {"frequency_cm-1": 52, "symmetry": "B3u (∥ a)", "relative_intensity": 0, "raman_active": false, "kinetic_energy": "O 33%, V 28%, Ba 20%", "motion": "shifts V₂O₇ groups"}, {"frequency_cm-1": 65, "symmetry": "B1g", "relative_intensity": null, "raman_active": true, "kinetic_energy": "Ba 28%, V 28%, O 27%"}, {"frequency_cm-1": 68, "symmetry": "B2g", "relative_intensity": null, "raman_active": true, "kinetic_energy": "O 27%, V 27%, Ba 24%"}, {"frequency_cm-1": 77, "symmetry": "B1u (∥ c)", "relative_intensity": 0, "raman_active": false, "kinetic_energy": "Ba 77%"}, {"frequency_cm-1": 87, "symmetry": "Ag", "relative_intensity": null, "raman_active": true, "kinetic_energy": "Ba 84%"}, {"frequency_cm-1": 95, "symmetry": "B2g", "relative_intensity": null, "raman_active": true, "kinetic_energy": "Ba 51%, O 23%, V 18%"}, {"frequency_cm-1": 96, "symmetry": "Au", "relative_intensity": null, "raman_active": false, "kinetic_energy": "Ba 58%, O 28%"}, {"frequency_cm-1": 97, "symmetry": "B1u (∥ c)", "relative_intensity": 0, "raman_active": false, "kinetic_energy": "Cu 37%, O 30%, V 30%"}, {"frequency_cm-1": 97, "symmetry": "B3u (∥ a)", "relative_intensity": 0, "raman_active": false, "kinetic_energy": "Ba 62%, O 17%"}, {"frequency_cm-1": 98, "symmetry": "B1g", "relative_intensity": null, "raman_active": true, "kinetic_energy": "Ba 66%, O 16%"}, {"frequency_cm-1": 98, "symmetry": "B2u (∥ b)", "relative_intensity": 1, "raman_active": false, "kinetic_energy": "O 40%, Ba 37%, V 16%"}, {"frequency_cm-1": 99, "symmetry": "B3g", "relative_intensity": null, "raman_active": true, "kinetic_energy": "O 47%, Ba 30%"}, {"frequency_cm-1": 99, "symmetry": "Ag", "relative_intensity": null, "raman_active": true, "kinetic_energy": "O 48%, V 26%"}, {"frequency_cm-1": 101, "symmetry": "B2g", "relative_intensity": null, "raman_active": true, "kinetic_energy": "O 41%, Ba 40%, V 18%"}, {"frequency_cm-1": 108, "symmetry": "Au", "relative_intensity": null, "raman_active": false, "kinetic_energy": "O 57%, Ba 20%, V 17%"}, {"frequency_cm-1": 115, "symmetry": "Ag", "relative_intensity": null, "raman_active": true, "kinetic_energy": "Ba 43%, O 36%"}, {"frequency_cm-1": 117, "symmetry": "B1u (∥ c)", "relative_intensity": 1, "raman_active": false, "kinetic_energy": "Ba 64%, O 18%"}, {"frequency_cm-1": 117, "symmetry": "B2u (∥ b)", "relative_intensity": 0, "raman_active": false, "kinetic_energy": "O 83%"}, {"frequency_cm-1": 118, "symmetry": "B2u (∥ b)", "relative_intensity": 2, "raman_active": false, "kinetic_energy": "O 57%, Ba 25%, V 17%", "motion": "turns V₂O₇ groups"}, {"frequency_cm-1": 119, "symmetry": "B3u (∥ a)", "relative_intensity": 0, "raman_active": false, "kinetic_energy": "O 70%", "motion": "bends V₂O₇ groups"}, {"frequency_cm-1": 121, "symmetry": "B1u (∥ c)", "relative_intensity": 0, "raman_active": false, "kinetic_energy": "O 77%", "motion": "bends V₂O₇ groups"}, {"frequency_cm-1": 121, "symmetry": "B3g", "relative_intensity": null, "raman_active": true, "kinetic_energy": "O 83%", "motion": "turns V₂O₇ groups"}, {"frequency_cm-1": 123, "symmetry": "B1g", "relative_intensity": null, "raman_active": true, "kinetic_energy": "O 79%"}, {"frequency_cm-1": 126, "symmetry": "Au", "relative_intensity": null, "raman_active": false, "kinetic_energy": "O 90%", "motion": "turns V₂O₇ groups"}, {"frequency_cm-1": 127, "symmetry": "B2g", "relative_intensity": null, "raman_active": true, "kinetic_energy": "Ba 38%, O 25%, Cu 23%"}, {"frequency_cm-1": 130, "symmetry": "Ag", "relative_intensity": null, "raman_active": true, "kinetic_energy": "O 54%, V 21%"}, {"frequency_cm-1": 130, "symmetry": "B1g", "relative_intensity": null, "raman_active": true, "kinetic_energy": "O 79%, V 19%", "motion": "turns V₂O₇ groups"}, {"frequency_cm-1": 131, "symmetry": "B3g", "relative_intensity": null, "raman_active": true, "kinetic_energy": "O 47%, V 25%, Ba 19%", "motion": "turns V₂O₇ groups"}, {"frequency_cm-1": 135, "symmetry": "B3u (∥ a)", "relative_intensity": 5, "raman_active": false, "kinetic_energy": "Ba 59%, O 25%"}, {"frequency_cm-1": 142, "symmetry": "B2g", "relative_intensity": null, "raman_active": true, "kinetic_energy": "O 47%, Ba 32%"}, {"frequency_cm-1": 144, "symmetry": "B1u (∥ c)", "relative_intensity": 0, "raman_active": false, "kinetic_energy": "O 47%, V 29%, Ba 18%", "motion": "turns V₂O₇ groups"}, {"frequency_cm-1": 151, "symmetry": "B3u (∥ a)", "relative_intensity": 0, "raman_active": false, "kinetic_energy": "O 39%, V 27%, Cu 22%", "motion": "turns V₂O₇ groups"}, {"frequency_cm-1": 167, "symmetry": "Ag", "relative_intensity": null, "raman_active": true, "kinetic_energy": "Cu 70%, O 19%"}, {"frequency_cm-1": 168, "symmetry": "B2u (∥ b)", "relative_intensity": 0, "raman_active": false, "kinetic_energy": "O 86%", "motion": "bends V₂O₇ groups"}, {"frequency_cm-1": 171, "symmetry": "Au", "relative_intensity": null, "raman_active": false, "kinetic_energy": "O 82%"}, {"frequency_cm-1": 171, "symmetry": "B3g", "relative_intensity": null, "raman_active": true, "kinetic_energy": "O 93%", "motion": "bends V₂O₇ groups"}, {"frequency_cm-1": 173, "symmetry": "B2g", "relative_intensity": null, "raman_active": true, "kinetic_energy": "Cu 55%, O 27%, V 17%"}, {"frequency_cm-1": 175, "symmetry": "B1g", "relative_intensity": null, "raman_active": true, "kinetic_energy": "O 88%"}, {"frequency_cm-1": 181, "symmetry": "B3u (∥ a)", "relative_intensity": 0, "raman_active": false, "kinetic_energy": "O 63%, Cu 22%", "motion": "bends V₂O₇ groups"}, {"frequency_cm-1": 183, "symmetry": "B1u (∥ c)", "relative_intensity": 0, "raman_active": false, "kinetic_energy": "O 62%, Cu 22%", "motion": "bends V₂O₇ groups"}, {"frequency_cm-1": 191, "symmetry": "B2g", "relative_intensity": null, "raman_active": true, "kinetic_energy": "O 62%, Cu 21%, V 16%", "motion": "bends V₂O₇ groups"}, {"frequency_cm-1": 191, "symmetry": "Ag", "relative_intensity": null, "raman_active": true, "kinetic_energy": "O 59%, V 20%, Cu 19%"}, {"frequency_cm-1": 206, "symmetry": "Ag", "relative_intensity": null, "raman_active": true, "kinetic_energy": "O 55%, V 37%"}, {"frequency_cm-1": 216, "symmetry": "B3u (∥ a)", "relative_intensity": 3, "raman_active": false, "kinetic_energy": "Cu 48%, O 31%, V 19%"}, {"frequency_cm-1": 216, "symmetry": "B2g", "relative_intensity": null, "raman_active": true, "kinetic_energy": "O 43%, V 40%"}, {"frequency_cm-1": 221, "symmetry": "B1u (∥ c)", "relative_intensity": 0, "raman_active": false, "kinetic_energy": "Cu 47%, O 28%, V 24%"}, {"frequency_cm-1": 227, "symmetry": "B1g", "relative_intensity": null, "raman_active": true, "kinetic_energy": "O 97%", "motion": "bends V₂O₇ groups"}, {"frequency_cm-1": 228, "symmetry": "B3g", "relative_intensity": null, "raman_active": true, "kinetic_energy": "O 96%", "motion": "bends V₂O₇ groups"}, {"frequency_cm-1": 234, "symmetry": "Au", "relative_intensity": null, "raman_active": false, "kinetic_energy": "O 100%", "motion": "bends V₂O₇ groups"}, {"frequency_cm-1": 235, "symmetry": "B2u (∥ b)", "relative_intensity": 0, "raman_active": false, "kinetic_energy": "O 99%", "motion": "bends V₂O₇ groups"}, {"frequency_cm-1": 268, "symmetry": "B3u (∥ a)", "relative_intensity": 0, "raman_active": false, "kinetic_energy": "O 38%, Cu 36%, V 26%"}, {"frequency_cm-1": 269, "symmetry": "B1u (∥ c)", "relative_intensity": 0, "raman_active": false, "kinetic_energy": "O 37%, Cu 37%, V 26%"}, {"frequency_cm-1": 272, "symmetry": "B2g", "relative_intensity": null, "raman_active": true, "kinetic_energy": "O 41%, Cu 36%, V 22%"}, {"frequency_cm-1": 272, "symmetry": "Ag", "relative_intensity": null, "raman_active": true, "kinetic_energy": "O 40%, Cu 38%, V 22%"}, {"frequency_cm-1": 272, "symmetry": "B2u (∥ b)", "relative_intensity": 6, "raman_active": false, "kinetic_energy": "O 54%, Cu 27%, V 19%", "motion": "bends V₂O₇ groups"}, {"frequency_cm-1": 273, "symmetry": "Au", "relative_intensity": null, "raman_active": false, "kinetic_energy": "O 53%, Cu 27%, V 20%", "motion": "bends V₂O₇ groups"}, {"frequency_cm-1": 275, "symmetry": "B1g", "relative_intensity": null, "raman_active": true, "kinetic_energy": "O 53%, Cu 33%"}, {"frequency_cm-1": 276, "symmetry": "B3g", "relative_intensity": null, "raman_active": true, "kinetic_energy": "O 49%, Cu 39%"}, {"frequency_cm-1": 291, "symmetry": "B3g", "relative_intensity": null, "raman_active": true, "kinetic_energy": "O 69%, V 23%", "motion": "bends V₂O₇ groups"}, {"frequency_cm-1": 291, "symmetry": "B1g", "relative_intensity": null, "raman_active": true, "kinetic_energy": "O 67%, V 21%", "motion": "bends V₂O₇ groups"}, {"frequency_cm-1": 293, "symmetry": "Au", "relative_intensity": null, "raman_active": false, "kinetic_energy": "O 65%, V 20%, Cu 15%", "motion": "bends V₂O₇ groups"}, {"frequency_cm-1": 293, "symmetry": "B2u (∥ b)", "relative_intensity": 2, "raman_active": false, "kinetic_energy": "O 64%, V 26%", "motion": "bends V₂O₇ groups"}, {"frequency_cm-1": 302, "symmetry": "B2u (∥ b)", "relative_intensity": 1, "raman_active": false, "kinetic_energy": "O 84%", "motion": "bends V₂O₇ groups"}, {"frequency_cm-1": 308, "symmetry": "Au", "relative_intensity": null, "raman_active": false, "kinetic_energy": "O 89%", "motion": "bends V₂O₇ groups"}, {"frequency_cm-1": 312, "symmetry": "B1g", "relative_intensity": null, "raman_active": true, "kinetic_energy": "O 94%", "motion": "bends V₂O₇ groups"}, {"frequency_cm-1": 317, "symmetry": "Ag", "relative_intensity": null, "raman_active": true, "kinetic_energy": "O 94%", "motion": "bends V₂O₇ groups"}, {"frequency_cm-1": 319, "symmetry": "B2g", "relative_intensity": null, "raman_active": true, "kinetic_energy": "O 94%", "motion": "bends V₂O₇ groups"}, {"frequency_cm-1": 323, "symmetry": "B1u (∥ c)", "relative_intensity": 0, "raman_active": false, "kinetic_energy": "O 96%", "motion": "bends V₂O₇ groups"}, {"frequency_cm-1": 325, "symmetry": "B3u (∥ a)", "relative_intensity": 0, "raman_active": false, "kinetic_energy": "O 98%", "motion": "bends V₂O₇ groups"}, {"frequency_cm-1": 328, "symmetry": "Au", "relative_intensity": null, "raman_active": false, "kinetic_energy": "O 91%", "motion": "bends V₂O₇ groups"}, {"frequency_cm-1": 329, "symmetry": "B3g", "relative_intensity": null, "raman_active": true, "kinetic_energy": "O 95%", "motion": "bends V₂O₇ groups"}, {"frequency_cm-1": 342, "symmetry": "B2u (∥ b)", "relative_intensity": 0, "raman_active": false, "kinetic_energy": "O 98%", "motion": "bends V₂O₇ groups"}, {"frequency_cm-1": 350, "symmetry": "B3g", "relative_intensity": null, "raman_active": true, "kinetic_energy": "O 94%", "motion": "bends V₂O₇ groups"}, {"frequency_cm-1": 358, "symmetry": "B1g", "relative_intensity": null, "raman_active": true, "kinetic_energy": "O 92%", "motion": "bends V₂O₇ groups"}, {"frequency_cm-1": 359, "symmetry": "B1u (∥ c)", "relative_intensity": 1, "raman_active": false, "kinetic_energy": "O 80%, V 17%", "motion": "bends V₂O₇ groups"}, {"frequency_cm-1": 361, "symmetry": "B3u (∥ a)", "relative_intensity": 0, "raman_active": false, "kinetic_energy": "O 69%, V 28%", "motion": "bends V₂O₇ groups"}, {"frequency_cm-1": 362, "symmetry": "Ag", "relative_intensity": null, "raman_active": true, "kinetic_energy": "O 83%, V 16%", "motion": "bends V₂O₇ groups"}, {"frequency_cm-1": 363, "symmetry": "B2g", "relative_intensity": null, "raman_active": true, "kinetic_energy": "O 78%, V 21%", "motion": "bends V₂O₇ groups"}, {"frequency_cm-1": 365, "symmetry": "B1u (∥ c)", "relative_intensity": 8, "raman_active": false, "kinetic_energy": "O 79%, V 19%", "motion": "bends V₂O₇ groups"}, {"frequency_cm-1": 365, "symmetry": "B3u (∥ a)", "relative_intensity": 0, "raman_active": false, "kinetic_energy": "O 78%, V 20%", "motion": "bends V₂O₇ groups"}, {"frequency_cm-1": 370, "symmetry": "Ag", "relative_intensity": null, "raman_active": true, "kinetic_energy": "O 80%, V 17%", "motion": "bends V₂O₇ groups"}, {"frequency_cm-1": 374, "symmetry": "B2g", "relative_intensity": null, "raman_active": true, "kinetic_energy": "O 75%, V 23%", "motion": "bends V₂O₇ groups"}, {"frequency_cm-1": 395, "symmetry": "B1u (∥ c)", "relative_intensity": 2, "raman_active": false, "kinetic_energy": "O 75%, V 16%", "motion": "bends V₂O₇ groups"}, {"frequency_cm-1": 400, "symmetry": "Ag", "relative_intensity": null, "raman_active": true, "kinetic_energy": "O 74%, V 17%", "motion": "bends V₂O₇ groups"}, {"frequency_cm-1": 407, "symmetry": "B3u (∥ a)", "relative_intensity": 3, "raman_active": false, "kinetic_energy": "O 79%, V 16%", "motion": "bends V₂O₇ groups"}, {"frequency_cm-1": 411, "symmetry": "B2g", "relative_intensity": null, "raman_active": true, "kinetic_energy": "O 81%", "motion": "bends V₂O₇ groups"}, {"frequency_cm-1": 412, "symmetry": "B2u (∥ b)", "relative_intensity": 0, "raman_active": false, "kinetic_energy": "O 74%, V 17%", "motion": "bends V₂O₇ groups"}, {"frequency_cm-1": 417, "symmetry": "B3g", "relative_intensity": null, "raman_active": true, "kinetic_energy": "O 74%, V 17%", "motion": "bends V₂O₇ groups"}, {"frequency_cm-1": 421, "symmetry": "Au", "relative_intensity": null, "raman_active": false, "kinetic_energy": "O 78%", "motion": "bends V₂O₇ groups"}, {"frequency_cm-1": 421, "symmetry": "Ag", "relative_intensity": null, "raman_active": true, "kinetic_energy": "O 76%, V 20%", "motion": "bends V₂O₇ groups"}, {"frequency_cm-1": 424, "symmetry": "B1g", "relative_intensity": null, "raman_active": true, "kinetic_energy": "O 78%", "motion": "bends V₂O₇ groups"}, {"frequency_cm-1": 434, "symmetry": "B2g", "relative_intensity": null, "raman_active": true, "kinetic_energy": "O 80%", "motion": "bends V₂O₇ groups"}, {"frequency_cm-1": 436, "symmetry": "B3u (∥ a)", "relative_intensity": 3, "raman_active": false, "kinetic_energy": "O 76%, V 18%", "motion": "bends V₂O₇ groups"}, {"frequency_cm-1": 437, "symmetry": "B1u (∥ c)", "relative_intensity": 0, "raman_active": false, "kinetic_energy": "O 71%, V 27%", "motion": "bends V₂O₇ groups"}, {"frequency_cm-1": 500, "symmetry": "Ag", "relative_intensity": null, "raman_active": true, "kinetic_energy": "V 50%, O 49%", "motion": "stretches V–O symmetrically"}, {"frequency_cm-1": 502, "symmetry": "B1u (∥ c)", "relative_intensity": 0, "raman_active": false, "kinetic_energy": "O 53%, V 47%", "motion": "stretches V–O symmetrically"}, {"frequency_cm-1": 504, "symmetry": "B3u (∥ a)", "relative_intensity": 1, "raman_active": false, "kinetic_energy": "O 51%, V 48%", "motion": "stretches V–O symmetrically"}, {"frequency_cm-1": 508, "symmetry": "B2g", "relative_intensity": null, "raman_active": true, "kinetic_energy": "O 51%, V 48%", "motion": "stretches V–O symmetrically"}, {"frequency_cm-1": 745, "symmetry": "Ag", "relative_intensity": null, "raman_active": true, "kinetic_energy": "O 77%, V 23%", "motion": "stretches V–O"}, {"frequency_cm-1": 746, "symmetry": "B1u (∥ c)", "relative_intensity": 100, "raman_active": false, "kinetic_energy": "O 77%, V 23%", "motion": "stretches V–O"}, {"frequency_cm-1": 748, "symmetry": "Au", "relative_intensity": null, "raman_active": false, "kinetic_energy": "O 65%, V 35%", "motion": "stretches V–O antisymmetrically"}, {"frequency_cm-1": 748, "symmetry": "B1g", "relative_intensity": null, "raman_active": true, "kinetic_energy": "O 65%, V 35%", "motion": "stretches V–O antisymmetrically"}, {"frequency_cm-1": 754, "symmetry": "B2g", "relative_intensity": null, "raman_active": true, "kinetic_energy": "O 77%, V 22%", "motion": "stretches V–O"}, {"frequency_cm-1": 754, "symmetry": "B3u (∥ a)", "relative_intensity": 0, "raman_active": false, "kinetic_energy": "O 77%, V 22%", "motion": "stretches V–O"}, {"frequency_cm-1": 755, "symmetry": "B2u (∥ b)", "relative_intensity": 14, "raman_active": false, "kinetic_energy": "O 65%, V 35%", "motion": "stretches V–O antisymmetrically"}, {"frequency_cm-1": 756, "symmetry": "B3g", "relative_intensity": null, "raman_active": true, "kinetic_energy": "O 65%, V 35%", "motion": "stretches V–O antisymmetrically"}, {"frequency_cm-1": 791, "symmetry": "B2u (∥ b)", "relative_intensity": 80, "raman_active": false, "kinetic_energy": "O 68%, V 32%", "motion": "stretches V–O antisymmetrically"}, {"frequency_cm-1": 793, "symmetry": "B3g", "relative_intensity": null, "raman_active": true, "kinetic_energy": "O 68%, V 32%", "motion": "stretches V–O antisymmetrically"}, {"frequency_cm-1": 796, "symmetry": "Au", "relative_intensity": null, "raman_active": false, "kinetic_energy": "O 68%, V 32%", "motion": "stretches V–O antisymmetrically"}, {"frequency_cm-1": 798, "symmetry": "B1g", "relative_intensity": null, "raman_active": true, "kinetic_energy": "O 67%, V 33%", "motion": "stretches V–O antisymmetrically"}, {"frequency_cm-1": 851, "symmetry": "Ag", "relative_intensity": null, "raman_active": true, "kinetic_energy": "O 88%", "motion": "stretches V–O"}, {"frequency_cm-1": 852, "symmetry": "B2g", "relative_intensity": null, "raman_active": true, "kinetic_energy": "O 88%", "motion": "stretches V–O"}, {"frequency_cm-1": 859, "symmetry": "B1u (∥ c)", "relative_intensity": 2, "raman_active": false, "kinetic_energy": "O 89%", "motion": "stretches V–O"}, {"frequency_cm-1": 859, "symmetry": "B3u (∥ a)", "relative_intensity": 0, "raman_active": false, "kinetic_energy": "O 89%", "motion": "stretches V–O antisymmetrically"}, {"frequency_cm-1": 877, "symmetry": "B3u (∥ a)", "relative_intensity": 12, "raman_active": false, "kinetic_energy": "O 84%, V 16%", "motion": "stretches V–O"}, {"frequency_cm-1": 884, "symmetry": "B1u (∥ c)", "relative_intensity": 0, "raman_active": false, "kinetic_energy": "O 88%", "motion": "stretches V–O"}, {"frequency_cm-1": 892, "symmetry": "Ag", "relative_intensity": null, "raman_active": true, "kinetic_energy": "O 87%", "motion": "stretches V–O"}, {"frequency_cm-1": 896, "symmetry": "B2g", "relative_intensity": null, "raman_active": true, "kinetic_energy": "O 87%", "motion": "stretches V–O"}, {"frequency_cm-1": 947, "symmetry": "Ag", "relative_intensity": null, "raman_active": true, "kinetic_energy": "O 75%, V 25%", "motion": "stretches V–O"}, {"frequency_cm-1": 950, "symmetry": "B2g", "relative_intensity": null, "raman_active": true, "kinetic_energy": "O 74%, V 25%", "motion": "stretches V–O"}, {"frequency_cm-1": 957, "symmetry": "B3u (∥ a)", "relative_intensity": 9, "raman_active": false, "kinetic_energy": "O 79%, V 21%", "motion": "stretches V–O"}, {"frequency_cm-1": 963, "symmetry": "B1u (∥ c)", "relative_intensity": 0, "raman_active": false, "kinetic_energy": "O 79%, V 21%", "motion": "stretches V–O"}, {"frequency_cm-1": 1014, "symmetry": "Ag", "relative_intensity": null, "raman_active": true, "kinetic_energy": "O 75%, V 25%", "motion": "stretches V–O"}, {"frequency_cm-1": 1015, "symmetry": "B2g", "relative_intensity": null, "raman_active": true, "kinetic_energy": "O 75%, V 25%", "motion": "stretches V–O"}, {"frequency_cm-1": 1017, "symmetry": "B3u (∥ a)", "relative_intensity": 24, "raman_active": false, "kinetic_energy": "O 76%, V 24%", "motion": "stretches V–O"}, {"frequency_cm-1": 1056, "symmetry": "B1u (∥ c)", "relative_intensity": 0, "raman_active": false, "kinetic_energy": "O 73%, V 27%", "motion": "stretches V–O antisymmetrically"}]}, "structure": {"cell": {"a": 15.068, "b": 5.494, "c": 7.483}, "sites": [["Ba", "4c", 0.2009, 0.25, 0.1171], ["Cu", "4c", 0.1328, 0.25, 0.6143], ["V", "4c", 0.3941, 0.25, 0.8568], ["V", "4c", 0.4097, 0.25, 0.3862], ["O", "4c", 0.0174, 0.25, 0.1396], ["O", "4c", 0.374, 0.25, 0.6185], ["O", "4c", 0.4965, 0.25, 0.9192], ["O", "8d", 0.142, 0.4995, 0.7976], ["O", "8d", 0.1622, 0.4996, 0.4372]], "relaxed_in": "r²SCAN", "starting_structure": "a measured one from the Crystallography Open Database"}, "ground_state": {"method": "r²SCAN", "program": "dft", "energy_above_hull_meV_per_atom": 0, "magnetic_order": "ferromagnetic", "kind_of_order_is_decided_in_this_method": false}, "notes_on_the_results": {"notes": ["The Born charges, as means over directions and each element's atoms, are 2.90 for Ba, 2.15 for Cu, 3.77 for V and −1.80 for O. A line's dipole needn't follow from the mean Born charges, since their principal values run from 2.51 to 3.67 for Ba, from 1.17 to 2.98 for Cu and from −5.29 to −0.49 for O.", "The remaining notes are on the crystal's structure and ground state.", "The magnetic order is undecided, since the lowest states are too close to rank with confidence.", "Without a U, the gap in r²SCAN of a compound with moments on an open d shell can be several times too narrow."]}, "run_times": {"this_property": ["r²SCAN finite-difference Γ-point phonons with their ground state (44 atoms, 40 k-points, spin-polarised): 29 min on 16 vCPUs (Intel Xeon).", "r²SCAN single point with Berry-phase polarisation, 41 runs (44 atoms, 105 k-points, spin-polarised): 50 s to 6.8 min each on 16 vCPUs, summing to 89 min.", "HSE06 single point (44 atoms, 12 k-points, spin-polarised): 87 s on 16 vCPUs (AMD EPYC).", "HSE06 DFPT permittivity and Born charges with their ground state (44 atoms, 12 k-points, further k-points of its own for the field's response, spin-polarised): 17 min on 32 vCPUs (Intel Xeon).", "Together these used 41 vCPU-hours."]}}